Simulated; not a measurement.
{"formula": "Sn6SiO8", "space_group": "P6_3mc", "property": "infrared spectrum", "method": {"name": "r²SCAN, from the harmonic vibrations at Γ and the Born charges", "program": "dft", "known_error": "In our tests of r²SCAN on 200 measured infrared and Raman lines of 41 crystals, half of the frequencies were within 1.6% and nine in ten within 7%, soft ones worst, but no intensity was compared with a measurement."}, "notes": ["By symmetry, the optical modes are 15E2, seen in Raman spectra alone; 10A1 + 14E1, seen in both Raman and infrared spectra; and 4A2 + 11B1 + 4B2, seen in neither.", "The lines are at their harmonic, transverse frequencies, and a negative one is imaginary. Stability away from Γ wasn't calculated. Only some are described one by one, mostly the strongest. Intensities are areas, averaged over directions and for a mole of the formula as it's written. A relative one has the largest as 100, and is null where symmetry forbids the line. Brackets give the direction of the field that is absorbed. Only the main shares of the kinetic energy are given. A line with no motion named may still stretch bonds.", "The values leave out spin–orbit coupling.", "The remaining notes are on the crystal's structure and ground state.", "The gap in r²SCAN is typically 20 to 30% too narrow, by our tests."], "caution": "Some of these results are doubtful; see the notes after them.", "structure": {"cell": {"a": 7.321, "c": 11.847}, "sites": [["Sn", "6c", 0.1723, 0.8277, 0], ["Sn", "6c", 0.4941, 0.5059, 0.2424], ["Si", "2b", "1/3", "2/3", 0.499], ["O", "2b", "1/3", "2/3", 0.3601], ["O", "2b", "1/3", "2/3", 0.9782], ["O", "6c", 0.1933, 0.8067, 0.1744], ["O", "6c", 0.4559, 0.5441, 0.546]], "relaxed_in": "r²SCAN", "starting_structure": "a measured one from the Crystallography Open Database"}, "values": {"infrared_active_lines": 24, "strongest_line_cm-1": null, "as_calculated_for_the_unstable_structure": {"strongest_line_cm-1": 544, "its_intensity_km_per_mol": 3916, "total_intensity_km_per_mol": 13731, "highest_polar_longitudinal_frequency_cm-1": 873, "lines": [{"frequency_cm-1": -90, "symmetry": "B2", "relative_intensity": null, "raman_active": false, "kinetic_energy": "Sn 62%, O 38%"}, {"frequency_cm-1": -89, "symmetry": "A2", "relative_intensity": null, "raman_active": false, "kinetic_energy": "Sn 65%, O 35%"}, {"frequency_cm-1": 181, "symmetry": "A1 (∥ c)", "relative_intensity": 13, "raman_active": true, "kinetic_energy": "O 56%, Sn 28%, Si 16%", "motion": "shifts SiO₄ groups"}, {"frequency_cm-1": 192, "symmetry": "E1 (⊥ c)", "relative_intensity": 21, "raman_active": true, "kinetic_energy": "Sn 59%, O 29%"}, {"frequency_cm-1": 540, "symmetry": "A1 (∥ c)", "relative_intensity": 62, "raman_active": true, "kinetic_energy": "O 89%", "motion": "stretches Sn–O"}, {"frequency_cm-1": 544, "symmetry": "E1 (⊥ c)", "relative_intensity": 100, "raman_active": true, "kinetic_energy": "O 90%", "motion": "stretches Sn–O"}, {"frequency_cm-1": 583, "symmetry": "E1 (⊥ c)", "relative_intensity": 19, "raman_active": true, "kinetic_energy": "O 94%", "motion": "stretches Sn–O"}, {"frequency_cm-1": 835, "symmetry": "E1 (⊥ c)", "relative_intensity": 54, "raman_active": true, "kinetic_energy": "O 58%, Si 42%", "motion": "stretches Si–O antisymmetrically"}, {"frequency_cm-1": 845, "symmetry": "A1 (∥ c)", "relative_intensity": 25, "raman_active": true, "kinetic_energy": "O 57%, Si 43%", "motion": "stretches Si–O antisymmetrically"}, {"frequency_cm-1": 870, "symmetry": "B1", "relative_intensity": null, "raman_active": false, "kinetic_energy": "O 55%, Si 45%", "motion": "stretches Si–O antisymmetrically"}], "all_absorbing_lines_cm-1": [-68, 47, 112, 119, 123, 155, 174, 181, 192, 203, 239, 254, 272, 353, 371, 470, 474, 502, 540, 544, 583, 805, 835, 845], "their_relative_intensities": [0, 0, 12, 2, 4, 0, 9, 13, 21, 13, 0, 3, 3, 1, 0, 3, 2, 4, 62, 100, 19, 0, 54, 25]}}, "ground_state": {"method": "r²SCAN", "program": "dft", "energy_above_hull_meV_per_atom": 45, "magnetic_order": "none"}, "notes_on_the_results": {"notes": ["No line or strength counts as a value, since the structure is unstable.", "The Born charges, as means over directions and each element's atoms, are 2.75 for Sn, 4.07 for Si and −2.57 for O.", "An imaginary frequency means that in r²SCAN the crystal would distort along that vibration. Moving the atoms along the vibration at 90i cm⁻¹ would lower the space group to P31c."]}, "run_times": {"this_property": ["r²SCAN DFPT Γ-point phonons, permittivity and Born charges with their ground state (30 atoms, 48 k-points, 144-point k-mesh for the field's response in a reduced basis): 40 min on 16 vCPUs (Intel Xeon)."]}}